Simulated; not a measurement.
{"formula": "U2ScB6C3", "space_group": "P6/mmm", "property": "Bader charges", "method": {"name": "r²SCAN, with Bader's analysis of the density", "program": "our DFT code", "known_error": "In our tests on over 100 crystals, our DFT code's and VASP's mean charges of an element differed by 0.01 e in the median, and by about 0.3 e at most, in perchlorates, where our DFT code's match a calculation with all the electrons."}, "notes": ["A Bader charge is not an oxidation state: in a salt it's usually smaller, and in an alloy it also counts how the atoms share the space.", "Our own script averages the atoms' charges, and gives any maximum of the density on a bond between two like atoms of a non-metal or metalloid to those atoms.", "Electrons between the atoms, as in an electride, count as an atom's unless the density has a maximum there.", "The values leave out spin–orbit coupling.", "The remaining notes are on the crystal's structure and ground state.", "A partly filled 5f shell has several states in r²SCAN, and a calculation can end in one that is up to 0.1 eV per atom above the lowest, with another gap and another ranking of the magnetic orders. In our tests, r²SCAN's volumes for metals with moments on uranium ran from 4% too small to 7% too large. In our tests against measurement, r²SCAN bound uranium's carbides too weakly, by 0.05 to 0.3 eV per atom, and most where they have least carbon.", "DFT can miss strong correlation in the 5f bands of uranium, so the real states at the Fermi level may be quite different.", "r²SCAN can give a metal moments that are too large, or that the real one lacks, and can choose the wrong order."], "caution": "The crystal's structure or ground state is in some doubt; see the notes after the results.", "values": {"mean_charges_e": {"U": 1.9, "Sc": 1.59, "B": 0.28, "C": -2.35}, "mean_basin_volumes_Å3": {"U": 17.4, "Sc": 9.4, "B": 7.5, "C": 12.3}}, "structure": {"cell": {"a": 6.527, "c": 3.431}, "sites": [["U", "2c", "1/3", "2/3", 0], ["Sc", "1a", 0, 0, 0], ["B", "6k", 0.2721, 0, 0.5], ["C", "3g", 0.5, 0, 0.5]], "relaxed_in": "r²SCAN", "starting_structure": "a calculated one from the Open Quantum Materials Database"}, "ground_state": {"method": "r²SCAN", "program": "our DFT code", "energy_above_hull_meV_per_atom": 0, "magnetic_order": "antiferromagnetic"}, "notes_on_the_results": {"notes": ["The remaining notes are on the crystal's structure and ground state.", "The ground state's moments on uranium are the spins alone, without the orbital moments that spin–orbit coupling brings. The real moments on uranium, and their order, may be quite different, and in many such metals they vanish."]}, "run_times": {"this_property": ["Our DFT code, r²SCAN single point with Bader charges (24 atoms, 360 k-points, spin-polarised): 50 s on 16 vCPUs (AMD EPYC)."]}}